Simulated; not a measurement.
{"formula": "CaPtIrO6", "space_group": "P-31c", "property": "relaxed structure and formation energy", "method": {"name": "r²SCAN", "program": "our DFT code", "known_error": "On oxides and halides in our tests, it missed measured formation enthalpies by 0.07 eV per atom and volumes by 1% on average. Its competing phases and elements may have used any of our builds. Put on one zero, their energies agreed within 0.13 meV per atom in nine of ten, but about one magnetic run in fifty ended in another state."}, "notes": ["A learned potential took the relaxation's first steps, and DFT finished it. No distortion of lower symmetry was looked for, except any that an order of spins or orbitals brings, so the crystal may be unstable against one.", "The values with spin–orbit coupling rest on a further run, with no atom moved and the spins started along c. All the others leave it out. In our tests on six compounds, our DFT code and VASP differed by 0.01 eV per atom on average in the coupling's effect on the formation energy.", "The hull is built from a list of measured and predicted phases of these elements, in the same method. Most of those were relaxed by a learned potential and then loosely by DFT, which in a few left the potential's cell as it was.", "In our tests the cohesive energies of 22 transition metals missed by 0.4 eV per atom on average, and a compound carries its elements' errors in proportion.", "The formation energy is relative to fcc Ca, fcc Pt, fcc Ir and O₂ molecules.", "Our list of phases has no other structure of this formula, so none was compared.", "The magnetic orders were compared without spin–orbit coupling, which is strong on Ir, and can change which is lowest.", "r²SCAN can choose the wrong magnetic order, or give one to a crystal that really has none."], "caution": "Some of these results are doubtful; see the notes after them.", "structure": {"cell": {"a": 5.213, "c": 9.876}, "sites": [["Ca", "2b", 0, 0, 0], ["Pt", "2c", "1/3", "2/3", 0.25], ["Ir", "2d", "2/3", "1/3", 0.25], ["O", "12i", 0.0083, 0.3682, 0.6434]], "relaxed_in": "r²SCAN", "before_relaxation": {"source": "a calculated one from the Alexandria database", "space_group": "P-31c", "cell": {"a": 5.283, "c": 9.989}, "sites": [["Ca", "2b", 0, 0, 0], ["Pt", "2c", "1/3", "2/3", 0.25], ["Ir", "2d", "2/3", "1/3", 0.25], ["O", "12i", 0.0077, 0.3683, 0.6431]]}}, "values": {"formation_energy_eV_per_atom": -1.311, "energy_above_hull_meV_per_atom": 11, "cohesive_energy_eV_per_atom": 4.86, "band_gap_eV": 0.59, "gap_is_direct": false, "least_direct_gap_eV": 0.7, "density_g_per_cm3": 7.48, "volume_Å3_per_atom": 12.91, "magnetic_order": "antiferromagnetic", "kind_of_order_is_decided_in_this_method": true, "net_moment_μB_per_formula_unit": 0.0, "formation_energy_with_spin_orbit_eV_per_atom": -1.337, "band_gap_with_spin_orbit_eV": 0.52, "dimensions_of_bonding": 3, "is_polar": false, "nearest_neighbours_Å": {"Ir–O": 1.94, "Pt–O": 2.0, "Ca–O": 2.37}, "neighbours": {"Ca": "6 O at 2.37 Å [CaO₆ octahedron]", "Pt": "6 O at 2.00 Å [PtO₆ octahedron, angles 79 to 95°]", "Ir": "6 O at 1.94 Å [IrO₆ octahedron, angles 82 to 93°]", "O": "1 Ir at 1.94 Å, 1 Pt at 2.00 Å (Ir–O–Pt 100°) and 1 Ca at 2.37 Å"}, "shortest_distances_of_other_pairs_Å": {"Pt–Ir": 3.01, "Ca–Pt": 3.89, "Ca–Ir": 3.89}, "lowest_mixture_of_other_formulas": [{"formula": "Ca2Pt3O8", "space_group": "R-3m", "share_of_atoms": 0.481, "formation_energy_eV_per_atom": -1.543, "structure_is_from": "the Materials Project"}, {"formula": "IrO2", "space_group": "P4_2/mnm", "share_of_atoms": 0.222, "formation_energy_eV_per_atom": -0.949, "structure_is_from": "the Materials Project"}, {"formula": "Ca2Ir2O7", "space_group": "Fd-3m", "share_of_atoms": 0.204, "formation_energy_eV_per_atom": -1.795, "structure_is_from": "Alexandria"}, {"formula": "O2", "space_group": "C2/m", "share_of_atoms": 0.093, "formation_energy_eV_per_atom": -0.028, "structure_is_from": "the Materials Project"}], "energy_above_that_mixture_meV_per_atom": 11}, "notes_on_the_results": {"notes": ["Through its 6 O, Ca shares corners with 6 Pt and 6 Ir. Through its 6 O, Pt shares edges with 3 Ir, and corners with 6 Ca. Through its 6 O, Ir shares edges with 3 Pt, and corners with 6 Ca.", "The band gap is indirect, from L to Γ. The least direct gap lies at L.", "Without a U, the gap in r²SCAN of a compound with moments on an open d shell can be several times too narrow."]}, "run_times": {"relaxation_and_ground_state": ["The learned potential PET-MAD, first guess at the structure, which DFT may not use (18 atoms): 11 s on 4 vCPUs (AMD EPYC).", "Our DFT code, r²SCAN single point, 5 runs (18 atoms): from 11 s (108 k-points, light settings) to 27 s (108 k-points, spin-polarised, light settings) on 4 vCPUs (AMD EPYC), summing to 83 s.", "Our DFT code, r²SCAN single point, 7 runs (spin-polarised): from 10 s (18 atoms, 192 k-points) to 26 s (36 atoms, 48 k-points, light settings) on 16 vCPUs (AMD EPYC), summing to 2.0 min.", "Our DFT code, r²SCAN relaxation (18 atoms, 108 k-points, spin-polarised, 6 steps): 12 s on 16 vCPUs (AMD EPYC).", "Our DFT code, r²SCAN single point with band energies, 2 runs (18 atoms, 196 k-points, spin-polarised): 20 s (bands at 9 k-points) and 30 s (bands at 73 k-points) on 16 vCPUs (AMD EPYC).", "Our DFT code, r²SCAN single point with band energies (18 atoms, 75 k-points, bands at 10 k-points, spin-polarised): 31 s on 4 vCPUs (AMD EPYC).", "Our DFT code, r²SCAN+SOC single point with band energies (18 atoms, 75 k-points, bands at 10 k-points): 77 s on 16 vCPUs (AMD EPYC).", "Together these used 77 vCPU-minutes."]}}